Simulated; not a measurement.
{"series": "Core levels after a step on bare Ru(0001): WF₆ loses one F after another, the first as it arrives from the gas", "what_changes": "the number of ligands already lost", "about": "These values are gathered from the members' own records, and the series may have further members that aren't given here. A pair of members is compared in the methods that have both. The methods disagree on it if two put it in opposite orders, each by more than any stated margin, and it's otherwise too close to tell if one is within that margin. Signs are counted likewise. A percentage is null where the mean size is within the margin. Agreement between methods doesn't show that they're right.", "quantities": [{"quantity": "W 4f7/2 binding energy from the Fermi level, in eV", "methods_and_checks": ["Plane-wave PAW DFT in VASP 6.6.1, as the difference of total energies with and without a core hole, corrected on a surface for the hole's periodic images. Each functional takes the same structure, which r²SCAN+rVV10 in our DFT code relaxed, mostly from a learned potential's proposal. Each element's binding energies are tied to one measured line, so the functionals' agreement on their size shows little, and it's their changes between members that test them. The runs have a frozen core, and on our test molecules r²SCAN's 2p shifts of Al, Si, P and S were on average 6 to 7% larger than all-electron PySCF's, by up to 0.6 eV, and some metals' were off by as large a share or more. A small shift whose initial- and final-state parts nearly cancel can be off by a larger one. A member with unlike atoms of an element gives the sort that its note names. Unless the quantity names an element, that atom can be of another element from one member to the next, as the one that binds comes first. Outside metals each face has its own zero, its vacuum level, so a change of binding energy between faces includes that of their potentials, and spectra wouldn't show it as it stands. Members can differ in their site and coverage, and their own records have the known errors."], "members": [{"member": "0", "note": "4f7/2 of W in F5W, bonded to 5 F, and to Ru of the surface; its sort is unchecked against measurements", "r²SCAN": 33.65, "RPBE": 33.54, "PBEsol": 33.51}, {"member": "1", "note": "4f7/2 of W in F4W, bonded to 4 F, and to Ru of the surface; its sort is unchecked against measurements", "r²SCAN": 33.71, "RPBE": 33.54, "PBEsol": 33.51}, {"member": "2", "note": "4f7/2 of W in F3W, bonded to 3 F, and to 2 Ru of the surface; its sort is unchecked against measurements", "r²SCAN": 32.55, "RPBE": 32.46, "PBEsol": 32.45}], "agreement": {"margin": 0.1, "all methods": {"on_each_member's_sign": {"agree": 3, "disagree": 0}, "on_each_pair's_order": {"agree": 2, "disagree": 0, "too_close_to_tell": 1}}, "RPBE against r²SCAN": {"on_each_member's_sign": {"agree": 3, "disagree": 0}, "on_each_pair's_order": {"agree": 2, "disagree": 0, "too_close_to_tell": 1}, "mean_difference": -0.123, "mean_absolute_difference_as_percent_of_the_mean_size": 0.4, "mean_absolute_difference_in_changes_between_members_as_percent_of_their_mean_size": 6.9}, "PBEsol against r²SCAN": {"on_each_member's_sign": {"agree": 3, "disagree": 0}, "on_each_pair's_order": {"agree": 2, "disagree": 0, "too_close_to_tell": 1}, "mean_difference": -0.147, "mean_absolute_difference_as_percent_of_the_mean_size": 0.4, "mean_absolute_difference_in_changes_between_members_as_percent_of_their_mean_size": 8.6}}}, {"quantity": "F 1s binding energy from the Fermi level, in eV", "methods_and_checks": ["Plane-wave PAW DFT in VASP 6.6.1, as the difference of total energies with and without a core hole, corrected on a surface for the hole's periodic images. Each functional takes the same structure, which r²SCAN+rVV10 in our DFT code relaxed, mostly from a learned potential's proposal. Each element's binding energies are tied to one measured line, so the functionals' agreement on their size shows little, and it's their changes between members that test them. The runs have a frozen core, and on our test molecules r²SCAN's 2p shifts of Al, Si, P and S were on average 6 to 7% larger than all-electron PySCF's, by up to 0.6 eV, and some metals' were off by as large a share or more. A small shift whose initial- and final-state parts nearly cancel can be off by a larger one. A member with unlike atoms of an element gives the sort that its note names. Unless the quantity names an element, that atom can be of another element from one member to the next, as the one that binds comes first. Outside metals each face has its own zero, its vacuum level, so a change of binding energy between faces includes that of their potentials, and spectra wouldn't show it as it stands. Members can differ in their site and coverage, and their own records have the known errors."], "members": [{"member": "0", "note": "1s of F, bonded to 3 Ru of the surface; its sort is unchecked against measurements", "r²SCAN": 683.12, "RPBE": 683.15, "PBEsol": 683.27}, {"member": "1", "note": "1s of F, bonded to 3 Ru of the surface; its sort is unchecked against measurements", "r²SCAN": 683.12, "RPBE": 683.16, "PBEsol": 683.29}, {"member": "2", "note": "1s of F, bonded to 3 Ru of the surface; its sort is unchecked against measurements", "r²SCAN": 683.15, "RPBE": 683.19, "PBEsol": 683.31}], "agreement": {"margin": 0.1, "all methods": {"on_each_member's_sign": {"agree": 3, "disagree": 0}, "on_each_pair's_order": {"agree": 0, "disagree": 0, "too_close_to_tell": 3}}, "RPBE against r²SCAN": {"on_each_member's_sign": {"agree": 3, "disagree": 0}, "on_each_pair's_order": {"agree": 0, "disagree": 0, "too_close_to_tell": 3}, "mean_difference": 0.0367, "mean_absolute_difference_as_percent_of_the_mean_size": 0.0, "mean_absolute_difference_in_changes_between_members_as_percent_of_their_mean_size": null}, "PBEsol against r²SCAN": {"on_each_member's_sign": {"agree": 3, "disagree": 0}, "on_each_pair's_order": {"agree": 0, "disagree": 0, "too_close_to_tell": 3}, "mean_difference": 0.16, "mean_absolute_difference_as_percent_of_the_mean_size": 0.0, "mean_absolute_difference_in_changes_between_members_as_percent_of_their_mean_size": null}}}, {"quantity": "shift from the substrate's own line, of a surface atom that the species has changed, in eV", "methods_and_checks": ["Plane-wave PAW DFT in VASP 6.6.1, as the difference of total energies with and without a core hole, corrected on a surface for the hole's periodic images. Each functional takes the same structure, which r²SCAN+rVV10 in our DFT code relaxed, mostly from a learned potential's proposal. Each element's binding energies are tied to one measured line, so the functionals' agreement on their size shows little, and it's their changes between members that test them. The runs have a frozen core, and on our test molecules r²SCAN's 2p shifts of Al, Si, P and S were on average 6 to 7% larger than all-electron PySCF's, by up to 0.6 eV, and some metals' were off by as large a share or more. A small shift whose initial- and final-state parts nearly cancel can be off by a larger one. A member with unlike atoms of an element gives the sort that its note names. Unless the quantity names an element, that atom can be of another element from one member to the next, as the one that binds comes first. Outside metals each face has its own zero, its vacuum level, so a change of binding energy between faces includes that of their potentials, and spectra wouldn't show it as it stands. Members can differ in their site and coverage, and their own records have the known errors."], "members": [{"member": "0", "note": "3d5/2 of surface Ru bonded to 9 Ru, and to F of the species; its sort is unchecked against measurements", "r²SCAN": -0.24, "RPBE": -0.23, "PBEsol": -0.2}, {"member": "1", "note": "3d5/2 of surface Ru bonded to 9 Ru, and to F of the species; its sort is unchecked against measurements", "r²SCAN": -0.25, "RPBE": -0.25, "PBEsol": -0.22}, {"member": "2", "note": "3d5/2 of surface Ru bonded to 9 Ru, and to F of the species; its sort is unchecked against measurements", "r²SCAN": -0.25, "RPBE": -0.24, "PBEsol": -0.21}], "agreement": {"margin": 0.1, "all methods": {"on_each_member's_sign": {"agree": 3, "disagree": 0}, "on_each_pair's_order": {"agree": 0, "disagree": 0, "too_close_to_tell": 3}}, "RPBE against r²SCAN": {"on_each_member's_sign": {"agree": 3, "disagree": 0}, "on_each_pair's_order": {"agree": 0, "disagree": 0, "too_close_to_tell": 3}, "mean_difference": 0.00667, "mean_absolute_difference_as_percent_of_the_mean_size": 2.7, "mean_absolute_difference_in_changes_between_members_as_percent_of_their_mean_size": null}, "PBEsol against r²SCAN": {"on_each_member's_sign": {"agree": 3, "disagree": 0}, "on_each_pair's_order": {"agree": 0, "disagree": 0, "too_close_to_tell": 3}, "mean_difference": 0.0367, "mean_absolute_difference_as_percent_of_the_mean_size": 14.9, "mean_absolute_difference_in_changes_between_members_as_percent_of_their_mean_size": null}}}]}